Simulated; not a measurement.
{"formula": "Sr4BiO7", "space_group": "P2_1", "property": "effective masses", "method": {"name": "r²SCAN without spin–orbit coupling or phonons, as the bare bands' conductivity masses, averaged over each edge's carriers at 300 K", "program": "The DFT code and BoltzTraP2 26.3.1", "known_error": "We have no test on magnets or on bands as narrow as its electrons' and holes', whose masses depend strongly on the functional, and whose real carriers often hop as small polarons."}, "notes": ["A carrier's mass is the harmonic mean over directions.", "The distance to the next band is the least at one k-point, among the states within 0.1 eV of the edge.", "A density-of-states mass is that of one band with both spins which would hold as many carriers.", "The moments are held in their order, which a real crystal may have lost at 300 K. Another order, even of nearly the same energy, can halve or double a heavy mass.", "Coordinates of k are in the reciprocal axes of the conventional cell.", "The remaining notes are on the crystal's structure and ground state.", "Where the moments lie on non-metals, the gap in r²SCAN can be far narrower than a hybrid functional's.", "r²SCAN can choose the wrong magnetic order, or give one to a crystal that really has none."], "caution": "Some of these results are doubtful; see the notes after them.", "values": {"electron_mass_mₑ": 9.3, "electron_masses_by_direction_mₑ": {"at 5° from c": 5.5, "along b": 9.4, "at 5° from the normal to the bc plane": 29}, "electron_density_of_states_mass_mₑ": 6.1, "effective_density_of_conduction_states_at_300_K_per_cm3": 3.8e+20, "conduction_bottom_at": "zone-boundary point k = (0.5, 0, −0.5)", "distance_to_the_next_conduction_band_of_its_spin_eV": 0.0, "distance_to_the_conduction_bottom_of_the_other_spin_eV": 1.65, "hole_mass_mₑ": 4.9, "hole_masses_by_direction_mₑ": {"at 6° from [101]": 3.2, "along b": 4.1, "at 9° from [10−1]": 16}, "hole_density_of_states_mass_mₑ": 4.9, "effective_density_of_valence_states_at_300_K_per_cm3": 2.8e+20, "valence_top_at": "zone-boundary point k = (0.5, 0, −0.5)", "distance_to_the_next_valence_band_of_its_spin_eV": 0.0, "distance_to_the_valence_top_of_the_other_spin_eV": 0.05}, "structure": {"cell": {"a": 7.071, "b": 6.047, "c": 9.21, "beta": 99.97}, "sites": [["Sr", "2a", -0.0003, 0, 0.3805], ["Sr", "2a", 0.1154, 0.5428, 0.0794], ["Sr", "2a", 0.4023, 0.4968, 0.4404], ["Sr", "2a", 0.4898, 0.4914, 0.871], ["Bi", "2a", 0.2436, 0.003, 0.7525], ["O", "2a", 0.048, 0.4389, 0.3351], ["O", "2a", 0.166, 0.2999, 0.8628], ["O", "2a", 0.2151, 0.8383, 0.9449], ["O", "2a", 0.2645, 0.1896, 0.5664], ["O", "2a", 0.3187, 0.8845, 0.3212], ["O", "2a", 0.3231, 0.7135, 0.6492], ["O", "2a", 0.4617, 0.5513, 0.16]], "relaxed_in": "r²SCAN", "starting_structure": "a calculated one from the Alexandria database"}, "ground_state": {"method": "r²SCAN", "program": "dft", "energy_above_hull_meV_per_atom": 52, "magnetic_order": "ferromagnetic", "kind_of_order_is_decided_in_this_method": false}, "notes_on_the_results": {"notes": ["The gap of these bands, 1.14 eV, is well under HSE06's, 2.40, so their edges may be other states than the real ones, or have other shapes.", "The remaining notes are on the crystal's structure and ground state.", "The magnetic order is undecided, since the lowest states are too close to rank with confidence."]}, "run_times": {"this_property": ["r²SCAN single point with band energies, 6 runs (24 atoms, 96 k-points, spin-polarised): from 49 s (bands at 1 k-point) to 2.4 min (bands at 320 k-points) on 16 vCPUs (AMD EPYC), summing to 10 min.", "BoltzTraP2, band interpolation and Boltzmann transport (24 atoms, 19 bands, 368 irreducible k-points): 6 s on 4 vCPUs (AMD EPYC).", "Together these used 2.8 vCPU-hours."]}}